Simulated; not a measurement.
{"formula": "Lu2GeO5", "space_group": "C2/c", "property": "elastic stiffness", "method": {"name": "r²SCAN, from the stresses under strains of about 1% with the atoms relaxed, at 0 K", "program": "dft", "known_error": "In our tests of r²SCAN on semiconductors and insulators without moments, the bulk modulus was typically 6% from the measured one (167 crystals), and the shear modulus 4%, mostly too high (57)."}, "notes": ["The constants are the independent ones, in Voigt's notation, with x along a and y in the plane of a and b.", "The first three moduli are a polycrystal's, as Hill's means of Reuss's and Voigt's bounds, and they give the sound speeds and the Debye temperature. The hydrostatic bulk modulus is a single crystal's, in the limit of zero pressure. The minimum conductivity is Cahill's estimate of what vibrations alone would carry in the same solid fully disordered, at high temperature, and isn't the crystal's.", "An elastically stable crystal can still have unstable vibrations.", "The remaining notes are on the crystal's structure and ground state.", "The gap in r²SCAN is typically 20 to 30% too narrow, by our tests."], "caution": "The crystal's structure or ground state is in some doubt; see the notes after the results.", "structure": {"cell": {"a": 14.686, "b": 6.734, "c": 10.281, "beta": 121.82}, "sites": [["Lu", "8f", 0.0361, 0.2416, 0.4676], ["Lu", "8f", 0.137, 0.1271, 0.8389], ["Ge", "8f", 0.1857, 0.4035, 0.3081], ["O", "8f", 0.0166, 0.0987, 0.8973], ["O", "8f", 0.0834, 0.4889, 0.1299], ["O", "8f", 0.118, 0.2001, 0.3286], ["O", "8f", 0.1946, 0.1577, 0.6775], ["O", "8f", 0.2054, 0.4227, 0.9459]], "relaxed_in": "r²SCAN", "starting_structure": "a calculated one from the Materials Project"}, "values": {"bulk_modulus_GPa": 87.9, "shear_modulus_GPa": 54.8, "young_modulus_GPa": 136, "poisson_ratio": 0.24, "elastically_stable": true, "elastic_constants_GPa": {"C11": 228, "C12": 77.1, "C13": 81.3, "C22": 189, "C23": 17.3, "C33": 117, "C44": 54.2, "C55": 77.0, "C66": 49.4, "C15": -12.2, "C25": -0.5, "C35": 22.3, "C46": 15.0}, "density_g_per_cm3": 7.73, "hydrostatic_bulk_modulus_GPa": 77.5, "bulk_modulus_bounds_GPa": [77.5, 98.3], "shear_modulus_bounds_GPa": [49.5, 60.0], "universal_anisotropy_index": 1.3, "bulk_over_shear_modulus": 1.61, "young_moduli_along_x_y_z_GPa": [139, 161, 77.5], "linear_compressibilities_along_x_y_z_per_TPa": [-0.41, 4.66, 8.66], "longitudinal_sound_speed_km_per_s": 4.56, "transverse_sound_speed_km_per_s": 2.66, "mean_sound_speed_km_per_s": 2.95, "debye_temperature_K": 369, "minimum_lattice_thermal_conductivity_W_per_m_K": 0.97}, "ground_state": {"method": "r²SCAN", "program": "dft", "energy_above_hull_meV_per_atom": 19, "magnetic_order": "none"}, "notes_on_the_results": {"notes": ["The remaining notes are on the crystal's structure and ground state.", "Another structure of this formula, one from the Materials Project in space group P2_1/c, lies 6 meV per atom below the crystal."]}, "run_times": {"this_property": ["r²SCAN relaxation in a fixed cell for the elastic constants, 3 runs (32 atoms, 48 k-points): from 1.8 min (5 steps) to 2.8 min (6 steps) on 4 vCPUs (Intel Xeon), summing to 7.0 min.", "r²SCAN relaxation in a fixed cell for the elastic constants, 5 runs (32 atoms, 48 k-points): from 20 s (2 steps) to 54 s (5 steps) on 16 vCPUs, summing to 3.3 min.", "r²SCAN relaxation in a fixed cell for the elastic constants (32 atoms, 48 k-points, 5 steps): 5 s on one H100 GPU.", "Together these used 80 vCPU-minutes and 5 s of an H100."]}}